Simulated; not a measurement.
{"material": "amorphous SiO₂/largely crystalline HfO₂ with an oxide layer of 75% Eu and 25% La", "family": "dipole layers between amorphous silica and largely crystalline hafnia", "design": {"dopant": "Eu", "codopant": "La", "share": 25}, "added_cations_1e14_per_cm2": {"Eu": 5.44, "La": 1.81}, "method": "Learned potentials made this structure. NEP89 quenched the two films, and PET-MAD relaxed them, and then, with every mass set to 25 u, melted the middle of the stack at 5000 K, held it at 3200 K for 4.5 ps, cooled it to 1400 K in 9 ps and then to 100 K, and relaxed it. r²SCAN in VASP at 420 eV (PAW, Γ point, dipole correction) then relaxed it for up to 12 steps, towards 0.12 eV/Å. Atoms tagged 0 stayed where the potentials put them, and those tagged 2 moved as one body. A threshold shift is the vacuum step of a blank, which is the same stack with a layer of HfO₂, less this stack's. The learned potential is poor for open 4f shells, so it melted Y in place of Eu, and only the DFT relaxation tells the two apart. There Eu is trivalent, with its 4f electrons held in the core, so their levels are left out of the gap. Our DFT code has no PAW file of Eu, Gd or Yb with 4f in the core, so VASP calculated these cells. The undoped ones are our DFT code's.", "check_against_measurements": "This method missed its check: for six elements, differences between mean shifts were 0.32 V off, where 0.25 was allowed and predicting no change gives 0.44. That supports a large change's direction, and not its size. The other quantities are unchecked. No measured shift was compared for Eu.", "limits": "There is no silicon channel, gate metal or fixed charge, and the layer was put at the interface by hand. The potentials have no explicit long-range electrostatics. PET-MAD's energies favour large dipoles more than r²SCAN's do, so it probably exaggerates differences between layers. The slab's free faces can set its gap. The melt's height is fixed by an assumed volume for each oxide, which the added thickness mostly repeats.", "note": "This is one small glass. Its step scatters from glass to glass by 0.6 to 1.2 V, depending on the layer, so only the mean of many is a prediction. A state's shares are of its weight inside VASP's PAW spheres, and another division would give other shares.", "zero_of_the_shifts": "The blank only adds HfO₂ to HfO₂, which should shift nothing, yet its vacuum step lies 0.26 ± 0.05 V from that of the stack with no layer, for an unknown cause. So the zero of these shifts is unsure by about that much, and those from the blank were mostly more negative than the measured ones.", "threshold_shift_of_all_cells_V": {"mean": -0.453, "standard_error": 0.068, "cells": 128, "mean_from_the_stack_with_no_layer": -0.188}, "r2SCAN": {"vacuum_step_hafnia_less_silica_eV": -0.988, "slab_gap_eV": 4.345, "highest_filled_state_shares": {"O": 0.96, "Si": 0.0, "Hf": 0.04, "Eu": 0.0, "La": 0.0}, "lowest_empty_state_shares": {"O": 0.19, "Si": 0.0, "Hf": 0.68, "Eu": 0.05, "La": 0.07}, "threshold_shift_V": -0.288, "largest_force_left_eV_per_angstrom": 0.288, "dopants": {"Eu": {"effective_coordination_number": 5.16, "oxygen_bond_angstrom": 2.306, "share_of_its_oxygens_on_Si": 0.46, "share_of_its_oxygens_on_Hf": 0.46}, "La": {"effective_coordination_number": 6.12, "oxygen_bond_angstrom": 2.485, "share_of_its_oxygens_on_Si": 0.29, "share_of_its_oxygens_on_Hf": 0.64}}, "Si_O_Si_bridges": 42, "oxygens_on_one_Si": 12, "O_O_bonds": 0}, "structure_from_the_learned_potentials": {"cell_angstrom": [10.5, 10.5, 29.0], "elements": "O O O O O O Si O Si Si Si O O O O O Si Si Si O O O O O O Si Si Si O O O Si O O O O Si O O O O Si O O O O Si Si O O Si Si O O Si O O O O O Si Si Si Si O O O Si O O O Si O O Hf O O Hf Hf Hf O O O Hf O O O O Hf O O O Hf O O Hf O O O O Hf O Hf O O Hf O O O O O O Hf Hf Hf O Hf Hf O O O Hf Hf O Hf O O O Hf O Hf O O O O O O O O Hf Hf O O Hf Eu O Eu O La O O O O O La Eu O O Eu O Eu O O Eu", "tags": "01000110010010111010110110011101111010000110111101110000110000011010101022221112112112212212212122211122122221112211111112221112121121212122221111111111111111111111", "positions_angstrom": [[2.609, 7.785, 8.039], [6.874, 6.684, 12.051], [5.663, 5.964, 8.256], [4.306, 8.141, 6.091], [8.296, 1.01, 5.928], [8.669, 8.605, 11.267], [9.434, 4.588, 11.329], [8.242, 5.737, 7.251], [5.286, 4.387, 8.19], [1.178, 4.891, 13.347], [10.488, 8.053, 6.205], [6.395, 3.799, 7.181], [3.273, 2.657, 11.363], [2.153, 3.563, 5.471], [5.229, 3.69, 9.679], [1.176, 9.789, 9.297], [2.235, 6.076, 10.696], [8.825, 5.439, 5.765], [1.274, 8.204, 8.863], [3.838, 4.085, 7.528], [4.339, 0.733, 15.922], [4.884, 5.591, 13.733], [0.274, 1.742, 5.761], [8.156, 3.752, 11.786], [3.007, 7.279, 15.627], [6.728, 1.001, 6.258], [0.624, 3.317, 6.005], [1.948, 8.453, 16.044], [7.723, 6.938, 9.518], [9.567, 0.504, 10.492], [6.477, 1.127, 7.886], [5.789, 0.226, 9.028], [1.778, 5.919, 12.269], [7.017, 10.024, 9.851], [5.709, 2.671, 12.193], [6.797, 8.0, 7.275], [0.825, 3.629, 9.167], [1.538, 8.068, 5.687], [9.853, 0.628, 7.955], [2.889, 5.972, 6.016], [6.051, 10.086, 5.834], [2.924, 0.668, 15.058], [1.038, 2.014, 9.479], [4.785, 4.361, 5.111], [2.454, 9.632, 14.987], [1.892, 4.694, 9.808], [2.462, 2.311, 12.738], [0.229, 0.61, 9.303], [9.567, 6.902, 5.467], [9.919, 4.004, 9.904], [8.225, 10.101, 10.92], [8.078, 7.112, 11.076], [9.976, 4.324, 5.435], [4.895, 9.647, 8.156], [7.15, 6.618, 8.068], [6.222, 2.207, 5.274], [0.673, 5.622, 14.674], [1.244, 7.266, 10.155], [7.487, 4.775, 5.002], [0.604, 3.731, 7.56], [3.409, 4.463, 5.994], [5.507, 8.925, 6.837], [6.265, 3.812, 5.56], [4.825, 2.586, 10.833], [2.416, 8.936, 17.513], [0.049, 7.833, 7.857], [8.758, 4.804, 18.143], [2.859, 7.511, 6.456], [9.355, 6.17, 11.394], [9.984, 9.557, 5.856], [2.298, 3.723, 13.632], [9.77, 0.587, 6.348], [8.861, 3.551, 21.984], [1.868, 8.802, 21.991], [7.111, 10.216, 22.469], [3.611, 1.156, 23.998], [0.082, 5.103, 20.366], [2.03, 9.351, 19.455], [1.84, 6.035, 19.591], [5.363, 2.303, 23.572], [0.743, 7.692, 19.564], [6.62, 7.12, 19.142], [3.617, 8.847, 23.949], [1.459, 2.574, 17.295], [7.316, 9.488, 15.572], [1.864, 6.08, 22.181], [7.114, 6.407, 23.993], [0.331, 8.217, 15.96], [7.113, 4.966, 22.468], [1.864, 3.552, 21.987], [6.828, 1.515, 16.975], [5.366, 3.549, 21.985], [3.612, 10.215, 22.473], [6.894, 9.83, 20.396], [8.863, 8.8, 21.987], [7.103, 5.974, 17.435], [0.114, 6.407, 23.996], [5.362, 0.829, 22.184], [7.113, 1.157, 23.994], [0.084, 2.778, 18.905], [10.177, 5.677, 16.44], [5.147, 9.111, 13.793], [8.862, 2.304, 23.569], [3.614, 3.598, 23.943], [3.378, 7.509, 19.616], [1.865, 7.551, 23.573], [1.864, 0.83, 22.183], [0.112, 1.158, 23.996], [3.615, 6.405, 23.994], [1.528, 0.767, 18.415], [8.774, 7.29, 17.226], [3.602, 4.844, 20.23], [0.113, 10.217, 22.472], [3.614, 4.966, 22.468], [10.006, 0.812, 18.843], [3.242, 3.462, 17.133], [6.719, 0.564, 18.823], [5.317, 3.9, 19.831], [7.138, 4.577, 20.348], [5.783, 4.366, 17.867], [4.968, 1.108, 10.1], [5.364, 7.552, 23.569], [1.863, 2.303, 23.571], [0.112, 8.848, 23.947], [5.17, 8.469, 19.86], [3.713, 9.991, 20.333], [8.266, 1.878, 19.399], [8.863, 0.827, 22.181], [9.001, 9.282, 16.472], [5.362, 8.801, 21.985], [5.054, 2.496, 16.902], [5.254, 2.037, 19.078], [5.364, 6.078, 22.179], [1.25, 5.619, 17.756], [7.111, 8.849, 23.944], [1.039, 1.62, 12.569], [7.113, 3.6, 23.946], [8.039, 2.369, 14.211], [0.11, 3.599, 23.943], [0.113, 4.967, 22.469], [8.864, 7.552, 23.572], [8.864, 6.079, 22.182], [8.531, 9.771, 18.39], [9.073, 3.799, 19.82], [9.415, 1.956, 12.567], [3.745, 6.564, 10.781], [6.677, 4.311, 13.472], [3.435, 1.283, 13.612], [8.908, 7.886, 19.838], [0.123, 10.07, 20.286], [10.465, 4.115, 12.54], [1.774, 1.584, 15.632], [5.481, 9.555, 18.159], [8.159, 5.06, 15.706], [6.107, 0.737, 13.818], [4.842, 7.291, 12.507], [7.844, 0.364, 12.28], [5.636, 6.716, 16.325], [4.004, 5.34, 15.65], [0.032, 3.638, 16.334], [8.509, 2.813, 16.242], [5.515, 3.419, 15.252], [9.713, 0.757, 16.774], [5.078, 8.801, 16.0]]}, "structure_after_r2SCAN": {"cell_angstrom": [10.5, 10.5, 29.0], "elements": "O O O O O O Si O Si Si Si O O O O O Si Si Si O O O O O O Si Si Si O O O Si O O O O Si O O O O Si O O O O Si Si O O Si Si O O Si O O O O O Si Si Si Si O O O Si O O O Si O O Hf O O Hf Hf Hf O O O Hf O O O O Hf O O O Hf O O Hf O O O O Hf O Hf O O Hf O O O O O O Hf Hf Hf O Hf Hf O O O Hf Hf O Hf O O O Hf O Hf O O O O O O O O Hf Hf O O Hf Eu O Eu O La O O O O O La Eu O O Eu O Eu O O Eu", "tags": "01000110010010111010110110011101111010000110111101110000110000011010101022221112112112212212212122211122122221112211111112221112121121212122221111111111111111111111", "positions_angstrom": [[2.609, 7.785, 8.039], [6.9, 6.575, 12.061], [5.663, 5.964, 8.256], [4.306, 8.141, 6.091], [8.296, 1.01, 5.928], [8.7, 8.496, 11.23], [9.42, 4.453, 11.258], [8.242, 5.737, 7.251], [5.286, 4.387, 8.19], [1.225, 4.724, 13.215], [10.488, 8.053, 6.205], [6.395, 3.799, 7.181], [3.297, 2.615, 11.291], [2.153, 3.563, 5.471], [5.26, 3.65, 9.659], [1.181, 9.746, 9.304], [2.231, 5.98, 10.62], [8.825, 5.439, 5.765], [1.273, 8.166, 8.874], [3.838, 4.085, 7.528], [4.192, 0.364, 15.778], [4.832, 5.307, 13.598], [0.274, 1.742, 5.761], [8.195, 3.609, 11.82], [2.962, 6.97, 15.258], [6.728, 1.001, 6.258], [0.624, 3.317, 6.005], [1.917, 8.123, 15.745], [7.726, 6.868, 9.524], [9.55, 0.396, 10.466], [6.477, 1.127, 7.886], [5.813, 0.196, 9.015], [1.903, 5.81, 12.236], [7.029, 9.924, 9.784], [5.734, 2.535, 12.156], [6.797, 8.0, 7.275], [0.761, 3.554, 9.151], [1.538, 8.068, 5.687], [9.853, 0.628, 7.955], [2.889, 5.972, 6.016], [6.051, 10.086, 5.834], [2.84, 0.337, 14.83], [1.017, 1.959, 9.475], [4.785, 4.361, 5.111], [2.315, 9.327, 14.676], [1.808, 4.605, 9.807], [2.491, 2.152, 12.625], [0.22, 0.553, 9.305], [9.567, 6.902, 5.467], [9.808, 3.903, 9.796], [8.217, 9.979, 10.874], [8.093, 7.003, 11.082], [9.976, 4.324, 5.435], [4.895, 9.647, 8.156], [7.15, 6.618, 8.068], [6.222, 2.207, 5.274], [0.631, 5.343, 14.558], [1.234, 7.196, 10.147], [7.487, 4.775, 5.002], [0.604, 3.731, 7.56], [3.409, 4.463, 5.994], [5.507, 8.925, 6.837], [6.265, 3.812, 5.56], [4.861, 2.534, 10.803], [2.471, 8.544, 17.216], [0.049, 7.833, 7.857], [8.724, 4.363, 17.948], [2.859, 7.511, 6.456], [9.362, 6.037, 11.371], [9.984, 9.557, 5.856], [2.325, 3.546, 13.578], [9.77, 0.587, 6.348], [8.831, 3.033, 21.746], [1.838, 8.284, 21.753], [7.082, 9.698, 22.231], [3.582, 0.638, 23.76], [0.054, 4.647, 20.131], [2.01, 8.89, 19.176], [1.841, 5.58, 19.384], [5.333, 1.785, 23.334], [0.752, 7.235, 19.26], [6.602, 6.668, 18.961], [3.587, 8.33, 23.711], [1.384, 2.14, 17.108], [7.326, 8.947, 15.419], [1.834, 5.562, 21.943], [7.084, 5.889, 23.755], [0.304, 7.883, 15.75], [7.083, 4.448, 22.23], [1.834, 3.035, 21.749], [6.66, 0.948, 16.719], [5.336, 3.031, 21.747], [3.583, 9.697, 22.234], [6.845, 9.37, 20.175], [8.833, 8.282, 21.749], [7.033, 5.558, 17.256], [0.085, 5.889, 23.758], [5.332, 0.311, 21.946], [7.084, 0.64, 23.756], [0.027, 2.316, 18.699], [10.141, 5.253, 16.319], [5.09, 8.948, 13.638], [8.832, 1.786, 23.331], [3.585, 3.08, 23.705], [3.361, 7.038, 19.346], [1.836, 7.034, 23.335], [1.834, 0.312, 21.945], [0.083, 0.64, 23.758], [3.585, 5.887, 23.756], [1.457, 0.296, 18.176], [8.786, 6.834, 17.077], [3.585, 4.375, 20.01], [0.083, 9.699, 22.234], [3.584, 4.448, 22.229], [9.965, 0.343, 18.643], [3.173, 2.988, 17.061], [6.681, 0.083, 18.595], [5.299, 3.423, 19.638], [7.116, 4.093, 20.146], [5.869, 3.852, 17.704], [4.983, 1.052, 10.081], [5.334, 7.034, 23.331], [1.834, 1.785, 23.333], [0.083, 8.33, 23.709], [5.141, 7.997, 19.648], [3.667, 9.493, 20.102], [8.211, 1.468, 19.054], [8.833, 0.309, 21.943], [8.995, 8.825, 16.294], [5.332, 8.283, 21.746], [4.962, 2.058, 16.766], [5.254, 1.57, 18.903], [5.334, 5.56, 21.941], [1.284, 5.17, 17.537], [7.081, 8.331, 23.706], [1.09, 1.441, 12.419], [7.084, 3.082, 23.707], [7.997, 2.095, 14.217], [0.08, 3.082, 23.704], [0.083, 4.45, 22.231], [8.834, 7.034, 23.334], [8.834, 5.561, 21.943], [8.514, 9.317, 18.208], [9.039, 3.349, 19.614], [9.431, 1.784, 12.581], [3.748, 6.416, 10.555], [6.744, 4.159, 13.548], [3.429, 1.062, 13.458], [8.913, 7.41, 19.611], [0.108, 9.584, 20.059], [10.584, 3.964, 12.325], [1.675, 1.246, 15.404], [5.446, 9.099, 17.984], [8.077, 4.718, 15.54], [6.025, 0.575, 13.724], [4.76, 7.085, 12.406], [7.79, 0.227, 12.218], [5.519, 6.239, 16.224], [3.798, 4.914, 15.452], [-0.011, 3.251, 16.151], [8.404, 2.405, 16.319], [5.403, 3.023, 15.141], [9.655, 0.32, 16.594], [5.044, 8.408, 15.825]]}, "run_times": ["melt and quench of 2 cells with the learned potential PET-MAD, 64 runs (164 atoms): 1,841 to 7,386 s each on 4 vCPUs (AMD EPYC, Intel Xeon).", "r²SCAN relaxation in VASP, 128 runs (164 atoms): 1,684 to 7,032 s each on 16 vCPUs (AMD EPYC, Intel Xeon).", "HSE06 single point in VASP, 4 runs (164 atoms): 1,469 to 5,395 s each on 16 vCPUs (AMD EPYC, Intel Xeon)."]}